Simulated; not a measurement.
{"material": "amorphous Al₀.₆Ta₀.₄O₁.₃₈N₀.₃₅ on GaN", "family": "amorphous insulators on GaN and silicon carbide", "design": {"channel": "GaN", "host": "Al", "guest": "Ta", "share": 0.4, "nitrogen": 0.2}, "what": "one periodic stack of amorphous Al₀.₆Ta₀.₄O₁.₃₈N₀.₃₅ and GaN(0001), with two interfaces", "formula": "Al27Ga120Ta18H18N137O69", "method": "Quenched from the melt with the learned potential PET-MAD, and partly relaxed in r²SCAN with the channel's inner planes held. The barriers use this stack's line-up, HSE06 edges for the channel, and dielectric-dependent PBE0 edges for the vibrating glass. The channel is two mirrored halves, whose backs are capped with hydrogen and face each other across a gap.", "check_against_measurements": {"summary": "Barriers for holes were compared with 18 photoemission values from three groups, mostly of simple oxides on GaN. A change of insulator within one group's values was 0.63 eV off, against 1.03 eV for predicting no change, but among the metal oxides alone it was hardly better than predicting no change. Barriers for electrons failed the same check (1.6 eV off, no better than no change), and oxynitrides, the interface's own dipole and the other properties are unchecked.", "properties": {"barrier for holes": {"bar": "missed, with an error in a change of 0.63 eV, where 0.5 was allowed and predicting no change gives 1.03", "least_change_taken_as_resolved": "0.65 eV"}}, "failed": {"barrier for electrons": "an error in a change of 1.63 eV, against a bar of 0.50 and 1.60 for predicting no change"}}, "known_limit": "Against 12 measured cases on GaN and SiC, ten of this method's conduction edges were within about 0.8 eV, as often high as low. MgO's was about 3 eV too low, and that of an oxide of Al and Ti 1.5 eV too high. So a change in the barrier for electrons between insulators was no better than predicting none.", "caveats": ["By our own rule, a cell is partly crystallised if its cations' strongest Bragg peak is over half a perfect crystal's. Glassy ones have 0.15 to 0.4 of it, and some lie between.", "The hybrid's gaps of these glasses can miss those of real films by about 2 eV either way. Silica's is 9.9 eV against a measured 8.9 (Afanas'ev and Stesmans, 2000), and MgO's barriers on GaN are 2.3 eV for holes and 0.1 for electrons, against a measured 1.2 and 2.8 (Supardan and colleagues, 2019)."], "against_photoemission": "This very pair wasn't compared. In the check's Al₂O₃ on GaN, the insulator's conduction edge over the channel's valence edge is 0.13 eV above the median of 3 series of measurements (whose values span 0.8 eV), and the barrier for holes is within 0.1 eV of the median of 2 series of measurements (whose values span 0.8 eV). In the check's Al₀.₆₄Ti₀.₃₆O₁.₆₈ on GaN, the insulator's conduction edge over the channel's valence edge is 1.55 eV above one group's measured value, and the barrier for holes is 0.66 eV above one group's measured value. Nitrogen moves the valence edge, and this design may miss by another amount.", "quench_ps": 13.8, "partly_crystallised": false, "strongest_bragg_peak_of_the_cations": 0.26, "barriers_ev": {"electrons": 1.47, "holes": 0.206}, "r2scan_gap_at_one_k_point_ev": 1.609, "largest_force_left_ev_angstrom": 0.296, "structure_from_learned_potential": {"lattice_angstrom": [[9.567, 5.524, 0.0], [-9.567, 5.524, 0.0], [0.0, 0.0, 46.343]], "sites_fractional": [["Ga", 0.9987, 0.4959, 0.604], ["Ga", 0.1689, 0.8402, 0.608], ["Ga", 0.0004, 0.0042, 0.6048], ["Ga", 0.1636, 0.3307, 0.6035], ["Ga", 0.3348, 0.6723, 0.6021], ["Ga", 0.3332, 0.1715, 0.6041], ["Ga", 0.5066, 0.5003, 0.6029], ["Ga", 0.6695, 0.8342, 0.6063], ["Ga", 0.4952, 0.999, 0.6037], ["Ga", 0.6632, 0.3297, 0.6051], ["Ga", 0.8415, 0.6696, 0.6068], ["Ga", 0.8321, 0.1623, 0.6061], ["N", 0.1643, 0.67, 0.5926], ["N", 0.3304, 0.0028, 0.5913], ["N", 0.1667, 0.1678, 0.5904], ["N", 0.3341, 0.5007, 0.5914], ["N", 0.5035, 0.8348, 0.5905], ["N", 0.4994, 0.3328, 0.5898], ["N", 0.6741, 0.6695, 0.5925], ["N", 0.8331, 0.9989, 0.591], ["N", 0.6666, 0.1634, 0.5917], ["N", 0.8336, 0.5006, 0.5915], ["N", 0.0028, 0.837, 0.5925], ["N", 0.9979, 0.3299, 0.5906], ["Ga", 0.1656, 0.6676, 0.5496], ["Ga", 0.3323, 1.0, 0.5493], ["Ga", 0.1666, 0.1664, 0.5487], ["Ga", 0.3332, 0.4996, 0.549], ["Ga", 0.5016, 0.8341, 0.5488], ["Ga", 0.5, 0.3329, 0.5485], ["Ga", 0.6688, 0.668, 0.5497], ["Ga", 0.8333, 0.0001, 0.5493], ["Ga", 0.6673, 0.1665, 0.5495], ["Ga", 0.8328, 0.5003, 0.5496], ["Ga", 0.0004, 0.8336, 0.55], ["Ga", 0.9991, 0.3323, 0.5489], ["N", 0.0, 0.5, 0.5356], ["N", 0.1667, 0.8333, 0.5356], ["N", 0.0, 0.0, 0.5356], ["N", 0.1667, 0.3333, 0.5356], ["N", 0.3333, 0.6667, 0.5356], ["N", 0.3333, 0.1667, 0.5356], ["N", 0.5, 0.5, 0.5356], ["N", 0.6667, 0.8333, 0.5356], ["N", 0.5, 0.0, 0.5356], ["N", 0.6667, 0.3333, 0.5356], ["N", 0.8333, 0.6667, 0.5356], ["N", 0.8333, 0.1667, 0.5356], ["Ga", 0.0, 0.5, 0.4933], ["Ga", 0.1667, 0.8333, 0.4933], ["Ga", 0.0, 0.0, 0.4933], ["Ga", 0.1667, 0.3333, 0.4933], ["Ga", 0.3333, 0.6667, 0.4933], ["Ga", 0.3333, 0.1667, 0.4933], ["Ga", 0.5, 0.5, 0.4933], ["Ga", 0.6667, 0.8333, 0.4933], ["Ga", 0.5, 0.0, 0.4933], ["Ga", 0.6667, 0.3333, 0.4933], ["Ga", 0.8333, 0.6667, 0.4933], ["Ga", 0.8333, 0.1667, 0.4933], ["N", 0.1667, 0.6667, 0.4795], ["N", 0.3333, 1.0, 0.4795], ["N", 0.1667, 0.1667, 0.4795], ["N", 0.3333, 0.5, 0.4795], ["N", 0.5, 0.8333, 0.4795], ["N", 0.5, 0.3333, 0.4795], ["N", 0.6667, 0.6667, 0.4795], ["N", 0.8333, 1.0, 0.4795], ["N", 0.6667, 0.1667, 0.4795], ["N", 0.8333, 0.5, 0.4795], ["N", 0.0, 0.8333, 0.4795], ["N", 1.0, 0.3333, 0.4795], ["Ga", 0.1667, 0.6667, 0.4373], ["Ga", 0.3333, 1.0, 0.4373], ["Ga", 0.1667, 0.1667, 0.4373], ["Ga", 0.3333, 0.5, 0.4373], ["Ga", 0.5, 0.8333, 0.4373], ["Ga", 0.5, 0.3333, 0.4373], ["Ga", 0.6667, 0.6667, 0.4373], ["Ga", 0.8333, 1.0, 0.4373], ["Ga", 0.6667, 0.1667, 0.4373], ["Ga", 0.8333, 0.5, 0.4373], ["Ga", 0.0, 0.8333, 0.4373], ["Ga", 1.0, 0.3333, 0.4373], ["N", 0.0, 0.5, 0.4235], ["N", 0.1667, 0.8333, 0.4235], ["N", 0.0, 0.0, 0.4235], ["N", 0.1667, 0.3333, 0.4235], ["N", 0.3333, 0.6667, 0.4235], ["N", 0.3333, 0.1667, 0.4235], ["N", 0.5, 0.5, 0.4235], ["N", 0.6667, 0.8333, 0.4235], ["N", 0.5, 0.0, 0.4235], ["N", 0.6667, 0.3333, 0.4235], ["N", 0.8333, 0.6667, 0.4235], ["N", 0.8333, 0.1667, 0.4235], ["Ga", 0.0, 0.5, 0.3813], ["Ga", 0.1667, 0.8333, 0.3813], ["Ga", 0.0, 0.0, 0.3813], ["Ga", 0.1667, 0.3333, 0.3813], ["Ga", 0.3333, 0.6667, 0.3813], ["Ga", 0.3333, 0.1667, 0.3813], ["Ga", 0.5, 0.5, 0.3813], ["Ga", 0.6667, 0.8333, 0.3813], ["Ga", 0.5, 0.0, 0.3813], ["Ga", 0.6667, 0.3333, 0.3813], ["Ga", 0.8333, 0.6667, 0.3813], ["Ga", 0.8333, 0.1667, 0.3813], ["N", 0.1667, 0.6667, 0.3675], ["N", 0.3333, 1.0, 0.3675], ["N", 0.1667, 0.1667, 0.3675], ["N", 0.3333, 0.5, 0.3675], ["N", 0.5, 0.8333, 0.3675], ["N", 0.5, 0.3333, 0.3675], ["N", 0.6667, 0.6667, 0.3675], ["N", 0.8333, 1.0, 0.3675], ["N", 0.6667, 0.1667, 0.3675], ["N", 0.8333, 0.5, 0.3675], ["N", 0.0, 0.8333, 0.3675], ["N", 1.0, 0.3333, 0.3675], ["H", 0.3333, 1.0, 0.3454], ["H", 0.1667, 0.1667, 0.3454], ["H", 0.3333, 0.5, 0.3454], ["H", 0.5, 0.8333, 0.3454], ["H", 0.6667, 0.6667, 0.3454], ["H", 0.6667, 0.1667, 0.3454], ["H", 0.8333, 0.5, 0.3454], ["H", 0.0, 0.8333, 0.3454], ["H", 1.0, 0.3333, 0.3454], ["Ga", 0.9995, 0.5027, 0.0028], ["Ga", 0.1647, 0.8321, 0.0002], ["Ga", 0.0008, 0.0017, 0.9998], ["Ga", 0.1625, 0.3358, 0.0016], ["Ga", 0.3366, 0.6727, 0.0001], ["Ga", 0.3297, 0.1665, 0.0021], ["Ga", 0.4941, 0.5001, 0.0016], ["Ga", 0.6742, 0.8406, 0.998], ["Ga", 0.5014, 0.004, 0.9986], ["Ga", 0.663, 0.3359, 0.9985], ["Ga", 0.8297, 0.6669, 0.0008], ["Ga", 0.8363, 0.1705, 0.9984], ["N", 0.1687, 0.6688, 0.0143], ["N", 0.3333, 0.9999, 0.0136], ["N", 0.1647, 0.1695, 0.0143], ["N", 0.3302, 0.5031, 0.0148], ["N", 0.5036, 0.8388, 0.0136], ["N", 0.4966, 0.3343, 0.0147], ["N", 0.6631, 0.6677, 0.0132], ["N", 0.8378, 0.0067, 0.014], ["N", 0.6687, 0.1703, 0.012], ["N", 0.8295, 0.5, 0.0142], ["N", 0.9978, 0.834, 0.0142], ["N", 0.9961, 0.3344, 0.0148], ["Ga", 0.1677, 0.6673, 0.0563], ["Ga", 0.3339, 0.9996, 0.0559], ["Ga", 0.166, 0.1668, 0.0563], ["Ga", 0.333, 0.5007, 0.0564], ["Ga", 0.5011, 0.8344, 0.0554], ["Ga", 0.5001, 0.3336, 0.0563], ["Ga", 0.6663, 0.6675, 0.0557], ["Ga", 0.8339, 0.001, 0.0556], ["Ga", 0.6673, 0.1671, 0.055], ["Ga", 0.832, 0.4995, 0.0561], ["Ga", 0.9998, 0.8337, 0.056], ["Ga", 0.9988, 0.3325, 0.0565], ["N", 0.0, 0.5, 0.0699], ["N", 0.1667, 0.8333, 0.0699], ["N", 0.0, 0.0, 0.0699], ["N", 0.1667, 0.3333, 0.0699], ["N", 0.3333, 0.6667, 0.0699], ["N", 0.3333, 0.1667, 0.0699], ["N", 0.5, 0.5, 0.0699], ["N", 0.6667, 0.8333, 0.0699], ["N", 0.5, 0.0, 0.0699], ["N", 0.6667, 0.3333, 0.0699], ["N", 0.8333, 0.6667, 0.0699], ["N", 0.8333, 0.1667, 0.0699], ["Ga", 0.0, 0.5, 0.1121], ["Ga", 0.1667, 0.8333, 0.1121], ["Ga", 0.0, 0.0, 0.1121], ["Ga", 0.1667, 0.3333, 0.1121], ["Ga", 0.3333, 0.6667, 0.1121], ["Ga", 0.3333, 0.1667, 0.1121], ["Ga", 0.5, 0.5, 0.1121], ["Ga", 0.6667, 0.8333, 0.1121], ["Ga", 0.5, 0.0, 0.1121], ["Ga", 0.6667, 0.3333, 0.1121], ["Ga", 0.8333, 0.6667, 0.1121], ["Ga", 0.8333, 0.1667, 0.1121], ["N", 0.1667, 0.6667, 0.1259], ["N", 0.3333, 1.0, 0.1259], ["N", 0.1667, 0.1667, 0.1259], ["N", 0.3333, 0.5, 0.1259], ["N", 0.5, 0.8333, 0.1259], ["N", 0.5, 0.3333, 0.1259], ["N", 0.6667, 0.6667, 0.1259], ["N", 0.8333, 1.0, 0.1259], ["N", 0.6667, 0.1667, 0.1259], ["N", 0.8333, 0.5, 0.1259], ["N", 0.0, 0.8333, 0.1259], ["N", 1.0, 0.3333, 0.1259], ["Ga", 0.1667, 0.6667, 0.1681], ["Ga", 0.3333, 1.0, 0.1681], ["Ga", 0.1667, 0.1667, 0.1681], ["Ga", 0.3333, 0.5, 0.1681], ["Ga", 0.5, 0.8333, 0.1681], ["Ga", 0.5, 0.3333, 0.1681], ["Ga", 0.6667, 0.6667, 0.1681], ["Ga", 0.8333, 1.0, 0.1681], ["Ga", 0.6667, 0.1667, 0.1681], ["Ga", 0.8333, 0.5, 0.1681], ["Ga", 0.0, 0.8333, 0.1681], ["Ga", 1.0, 0.3333, 0.1681], ["N", 0.0, 0.5, 0.1819], ["N", 0.1667, 0.8333, 0.1819], ["N", 0.0, 0.0, 0.1819], ["N", 0.1667, 0.3333, 0.1819], ["N", 0.3333, 0.6667, 0.1819], ["N", 0.3333, 0.1667, 0.1819], ["N", 0.5, 0.5, 0.1819], ["N", 0.6667, 0.8333, 0.1819], ["N", 0.5, 0.0, 0.1819], ["N", 0.6667, 0.3333, 0.1819], ["N", 0.8333, 0.6667, 0.1819], ["N", 0.8333, 0.1667, 0.1819], ["Ga", 0.0, 0.5, 0.2242], ["Ga", 0.1667, 0.8333, 0.2242], ["Ga", 0.0, 0.0, 0.2242], ["Ga", 0.1667, 0.3333, 0.2242], ["Ga", 0.3333, 0.6667, 0.2242], ["Ga", 0.3333, 0.1667, 0.2242], ["Ga", 0.5, 0.5, 0.2242], ["Ga", 0.6667, 0.8333, 0.2242], ["Ga", 0.5, 0.0, 0.2242], ["Ga", 0.6667, 0.3333, 0.2242], ["Ga", 0.8333, 0.6667, 0.2242], ["Ga", 0.8333, 0.1667, 0.2242], ["N", 0.1667, 0.6667, 0.238], ["N", 0.3333, 1.0, 0.238], ["N", 0.1667, 0.1667, 0.238], ["N", 0.3333, 0.5, 0.238], ["N", 0.5, 0.8333, 0.238], ["N", 0.5, 0.3333, 0.238], ["N", 0.6667, 0.6667, 0.238], ["N", 0.8333, 1.0, 0.238], ["N", 0.6667, 0.1667, 0.238], ["N", 0.8333, 0.5, 0.238], ["N", 0.0, 0.8333, 0.238], ["N", 1.0, 0.3333, 0.238], ["H", 0.3333, 1.0, 0.26], ["H", 0.1667, 0.1667, 0.26], ["H", 0.3333, 0.5, 0.26], ["H", 0.5, 0.8333, 0.26], ["H", 0.6667, 0.6667, 0.26], ["H", 0.6667, 0.1667, 0.26], ["H", 0.8333, 0.5, 0.26], ["H", 0.0, 0.8333, 0.26], ["H", 1.0, 0.3333, 0.26], ["O", 0.5718, 0.0163, 0.7442], ["O", 0.6255, 0.3036, 0.852], ["O", 0.9489, 0.9015, 0.6895], ["O", 0.6233, 0.3286, 0.9605], ["Al", 0.4726, 0.3196, 0.948], ["O", 0.8868, 0.6625, 0.647], ["O", 0.1516, 0.3704, 0.9626], ["O", 0.5058, 0.4605, 0.8546], ["N", 0.829, 0.4919, 0.6944], ["O", 0.0058, 0.9424, 0.8585], ["O", 0.321, 0.162, 0.9616], ["Ta", 0.7838, 0.3869, 0.8818], ["Al", 0.6889, 0.9287, 0.8867], ["O", 0.4347, 0.5745, 0.9082], ["Al", 0.7263, 0.763, 0.7406], ["N", 0.1652, 0.3358, 0.6463], ["Al", 0.6844, 0.9703, 0.8176], ["Ta", 0.6927, 0.511, 0.7154], ["O", 0.514, 0.9115, 0.8011], ["Al", 0.5085, 0.0435, 0.9213], ["O", 0.8612, 0.8902, 0.7672], ["Al", 0.9247, 0.4475, 0.7202], ["O", 0.3193, 0.4901, 0.6948], ["O", 0.7218, 0.8835, 0.7153], ["Al", 0.0752, 0.4601, 0.772], ["O", 0.576, 0.6075, 0.7172], ["O", 0.0852, 0.2382, 0.8539], ["O", 0.5762, 0.4074, 0.7999], ["N", 0.6831, 0.7453, 0.8789], ["O", 0.1422, 0.7996, 0.6994], ["O", 0.4945, 0.5069, 0.643], ["O", 0.4353, 0.6242, 0.805], ["O", 0.3306, 0.1981, 0.6443], ["O", 0.9431, 0.524, 0.9135], ["N", 0.3701, 0.6816, 0.9588], ["N", 0.6981, 0.8749, 0.9586], ["O", 0.1709, 0.8617, 0.6484], ["Al", 0.4914, 0.5078, 0.7927], ["Ta", 0.0384, 0.1018, 0.8824], ["O", 0.9819, 0.7252, 0.7791], ["O", 0.0643, 0.3097, 0.7924], ["Ta", 0.1098, 0.7841, 0.7458], ["N", 0.6825, 0.8624, 0.6467], ["O", 0.6592, 0.648, 0.7739], ["Al", 0.5748, 0.9146, 0.717], ["N", 0.2862, 0.8542, 0.7642], ["O", 0.4535, 0.9625, 0.6422], ["O", 0.049, 0.5809, 0.7422], ["O", 0.1797, 0.4356, 0.7427], ["Ta", 0.4649, 0.2798, 0.8322], ["Ta", 0.8208, 0.7934, 0.849], ["O", 0.1407, 0.8125, 0.8298], ["O", 0.0088, 0.0129, 0.9597], ["O", 0.2179, 0.1576, 0.6987], ["O", 0.5068, 0.9902, 0.9582], ["Ta", 0.4541, 0.0386, 0.7704], ["Al", 0.8228, 0.2561, 0.7827], ["Al", 0.0545, 0.0391, 0.7169], ["Al", 0.5323, 0.8462, 0.9467], ["Al", 0.0317, 0.2798, 0.7248], ["Al", 0.3099, 0.9007, 0.6764], ["Al", 0.584, 0.317, 0.77], ["O", 0.112, 0.9513, 0.7395], ["O", 0.4156, 0.4299, 0.759], ["O", 0.4544, 0.341, 0.9105], ["Al", 0.0172, 0.7971, 0.6724], ["N", 0.4321, 0.1757, 0.7502], ["N", 0.306, 0.1425, 0.8585], ["O", 0.0153, 0.0319, 0.6443], ["O", 0.8625, 0.1589, 0.6459], ["Al", 0.9578, 0.069, 0.779], ["O", 0.3371, 0.3471, 0.8144], ["O", 0.0917, 0.0811, 0.8063], ["N", 0.6551, 0.3373, 0.6445], ["O", 0.0175, 0.8337, 0.9144], ["O", 0.1532, 0.4543, 0.9145], ["Al", 0.1552, 0.2708, 0.818], ["Al", 0.3786, 0.1813, 0.7139], ["Al", 0.8614, 0.0176, 0.9442], ["O", 0.4286, 0.8382, 0.691], ["O", 0.1758, 0.6099, 0.7964], ["Al", 0.8301, 0.7411, 0.7884], ["O", 0.8147, 0.0953, 0.7934], ["Ta", 0.3166, 0.5114, 0.9409], ["N", 0.3316, 0.0167, 0.9139], ["O", 0.025, 0.1379, 0.7443], ["O", 0.9059, 0.3098, 0.7469], ["O", 0.4063, 0.0824, 0.6868], ["Ta", 0.2041, 0.0071, 0.8276], ["O", 0.0074, 0.3828, 0.6969], ["O", 0.3409, 0.6675, 0.6426], ["O", 0.443, 0.456, 0.9616], ["O", 0.6789, 0.0311, 0.6859], ["O", 0.8298, 0.6546, 0.9607], ["N", 0.1416, 0.8235, 0.9598], ["Ta", 0.3848, 0.5401, 0.7339], ["O", 0.7156, 0.4237, 0.7469], ["Ta", 0.5697, 0.5436, 0.8889], ["O", 0.1637, 0.1389, 0.9118], ["Ta", 0.9827, 0.3761, 0.9338], ["O", 0.7577, 0.8544, 0.8185], ["Al", 0.55, 0.9059, 0.6613], ["O", 0.9951, 0.1559, 0.6921], ["N", 0.4386, 0.7202, 0.7486], ["Al", 0.1675, 0.1713, 0.6617], ["Ta", 0.9784, 0.6824, 0.9385], ["O", 0.8775, 0.1903, 0.9568], ["N", 0.9211, 0.4952, 0.8524], ["O", 0.6459, 0.2093, 0.7854], ["O", 0.8601, 0.2847, 0.9019], ["Al", 0.9933, 0.3188, 0.6616], ["Al", 0.4941, 0.2436, 0.6641], ["O", 0.5545, 0.914, 0.9103], ["Ta", 0.9887, 0.6072, 0.8195], ["N", 0.8686, 0.032, 0.9033], ["Al", 0.8247, 0.4765, 0.6561], ["O", 0.8317, 0.6941, 0.7272], ["O", 0.7232, 0.5129, 0.8952], ["Ta", 0.8251, 0.9843, 0.6739], ["O", 0.9184, 0.4393, 0.7939], ["N", 0.3786, 0.0972, 0.8083], ["O", 0.9649, 0.4497, 0.6433], ["O", 0.6853, 0.9975, 0.8537], ["N", 0.8429, 0.6663, 0.8254], ["O", 0.5884, 0.1994, 0.9007], ["Al", 0.4153, 0.1801, 0.8927], ["O", 0.5116, 0.3425, 0.6971], ["Ta", 0.374, 0.7324, 0.7863], ["Ta", 0.3383, 0.5081, 0.6561], ["Ta", 0.1801, 0.993, 0.9366], ["O", 0.9934, 0.5087, 0.9627]]}, "structure_after_r2scan": {"lattice_angstrom": [[9.567, 5.524, 0.0], [-9.567, 5.524, 0.0], [0.0, 0.0, 46.343]], "sites_fractional": [["Ga", 0.9941, 0.4932, 0.6049], ["Ga", 0.1661, 0.8376, 0.6076], ["Ga", 0.9969, 0.0016, 0.6049], ["Ga", 0.1598, 0.3287, 0.6042], ["Ga", 0.3303, 0.6702, 0.6019], ["Ga", 0.3284, 0.1696, 0.6052], ["Ga", 0.5027, 0.4986, 0.604], ["Ga", 0.6666, 0.8327, 0.606], ["Ga", 0.4927, 0.9978, 0.6034], ["Ga", 0.6573, 0.3259, 0.6056], ["Ga", 0.8384, 0.6661, 0.6071], ["Ga", 0.8301, 0.1608, 0.6055], ["N", 0.1595, 0.6671, 0.5923], ["N", 0.3277, 0.002, 0.5914], ["N", 0.163, 0.1659, 0.5907], ["N", 0.331, 0.499, 0.5915], ["N", 0.5, 0.8328, 0.5905], ["N", 0.4943, 0.331, 0.5903], ["N", 0.671, 0.6669, 0.5928], ["N", 0.8309, 0.9971, 0.5906], ["N", 0.6643, 0.1619, 0.5916], ["N", 0.8293, 0.4973, 0.5918], ["N", 0.9995, 0.8345, 0.5927], ["N", 0.9957, 0.3295, 0.5907], ["Ga", 0.1646, 0.667, 0.5496], ["Ga", 0.332, 0.0003, 0.5494], ["Ga", 0.1665, 0.1665, 0.549], ["Ga", 0.333, 0.4992, 0.5492], ["Ga", 0.5012, 0.8339, 0.5488], ["Ga", 0.4993, 0.3327, 0.5489], ["Ga", 0.6682, 0.6673, 0.55], ["Ga", 0.8332, 0.9999, 0.5492], ["Ga", 0.6671, 0.1664, 0.5496], ["Ga", 0.8324, 0.4998, 0.5498], ["Ga", 0.9999, 0.8333, 0.5501], ["Ga", 0.9992, 0.3326, 0.5491], ["N", 0.0, 0.5, 0.5356], ["N", 0.1667, 0.8333, 0.5356], ["N", 0.0, 0.0, 0.5356], ["N", 0.1667, 0.3333, 0.5356], ["N", 0.3333, 0.6667, 0.5356], ["N", 0.3333, 0.1667, 0.5356], ["N", 0.5, 0.5, 0.5356], ["N", 0.6667, 0.8333, 0.5356], ["N", 0.5, 0.0, 0.5356], ["N", 0.6667, 0.3333, 0.5356], ["N", 0.8333, 0.6667, 0.5356], ["N", 0.8333, 0.1667, 0.5356], ["Ga", 0.0, 0.5, 0.4933], ["Ga", 0.1667, 0.8333, 0.4933], ["Ga", 0.0, 0.0, 0.4933], ["Ga", 0.1667, 0.3333, 0.4933], ["Ga", 0.3333, 0.6667, 0.4933], ["Ga", 0.3333, 0.1667, 0.4933], ["Ga", 0.5, 0.5, 0.4933], ["Ga", 0.6667, 0.8333, 0.4933], ["Ga", 0.5, 0.0, 0.4933], ["Ga", 0.6667, 0.3333, 0.4933], ["Ga", 0.8333, 0.6667, 0.4933], ["Ga", 0.8333, 0.1667, 0.4933], ["N", 0.1667, 0.6667, 0.4795], ["N", 0.3333, 1.0, 0.4795], ["N", 0.1667, 0.1667, 0.4795], ["N", 0.3333, 0.5, 0.4795], ["N", 0.5, 0.8333, 0.4795], ["N", 0.5, 0.3333, 0.4795], ["N", 0.6667, 0.6667, 0.4795], ["N", 0.8333, 1.0, 0.4795], ["N", 0.6667, 0.1667, 0.4795], ["N", 0.8333, 0.5, 0.4795], ["N", 0.0, 0.8333, 0.4795], ["N", 1.0, 0.3333, 0.4795], ["Ga", 0.1667, 0.6667, 0.4373], ["Ga", 0.3333, 1.0, 0.4373], ["Ga", 0.1667, 0.1667, 0.4373], ["Ga", 0.3333, 0.5, 0.4373], ["Ga", 0.5, 0.8333, 0.4373], ["Ga", 0.5, 0.3333, 0.4373], ["Ga", 0.6667, 0.6667, 0.4373], ["Ga", 0.8333, 1.0, 0.4373], ["Ga", 0.6667, 0.1667, 0.4373], ["Ga", 0.8333, 0.5, 0.4373], ["Ga", 0.0, 0.8333, 0.4373], ["Ga", 1.0, 0.3333, 0.4373], ["N", 0.0, 0.5, 0.4235], ["N", 0.1667, 0.8333, 0.4235], ["N", 0.0, 0.0, 0.4235], ["N", 0.1667, 0.3333, 0.4235], ["N", 0.3333, 0.6667, 0.4235], ["N", 0.3333, 0.1667, 0.4235], ["N", 0.5, 0.5, 0.4235], ["N", 0.6667, 0.8333, 0.4235], ["N", 0.5, 0.0, 0.4235], ["N", 0.6667, 0.3333, 0.4235], ["N", 0.8333, 0.6667, 0.4235], ["N", 0.8333, 0.1667, 0.4235], ["Ga", 0.0, 0.5, 0.3813], ["Ga", 0.1667, 0.8333, 0.3813], ["Ga", 0.0, 0.0, 0.3813], ["Ga", 0.1667, 0.3333, 0.3813], ["Ga", 0.3333, 0.6667, 0.3813], ["Ga", 0.3333, 0.1667, 0.3813], ["Ga", 0.5, 0.5, 0.3813], ["Ga", 0.6667, 0.8333, 0.3813], ["Ga", 0.5, 0.0, 0.3813], ["Ga", 0.6667, 0.3333, 0.3813], ["Ga", 0.8333, 0.6667, 0.3813], ["Ga", 0.8333, 0.1667, 0.3813], ["N", 0.1667, 0.6667, 0.3675], ["N", 0.3333, 1.0, 0.3675], ["N", 0.1667, 0.1667, 0.3675], ["N", 0.3333, 0.5, 0.3675], ["N", 0.5, 0.8333, 0.3675], ["N", 0.5, 0.3333, 0.3675], ["N", 0.6667, 0.6667, 0.3675], ["N", 0.8333, 1.0, 0.3675], ["N", 0.6667, 0.1667, 0.3675], ["N", 0.8333, 0.5, 0.3675], ["N", 0.0, 0.8333, 0.3675], ["N", 1.0, 0.3333, 0.3675], ["H", 0.3333, 1.0, 0.3454], ["H", 0.1667, 0.1667, 0.3454], ["H", 0.3333, 0.5, 0.3454], ["H", 0.5, 0.8333, 0.3454], ["H", 0.6667, 0.6667, 0.3454], ["H", 0.6667, 0.1667, 0.3454], ["H", 0.8333, 0.5, 0.3454], ["H", 0.0, 0.8333, 0.3454], ["H", 1.0, 0.3333, 0.3454], ["Ga", 0.0035, 0.5034, 0.0033], ["Ga", 0.1704, 0.8338, 0.9996], ["Ga", 0.006, 0.0009, 0.9992], ["Ga", 0.1669, 0.3349, 0.0021], ["Ga", 0.3421, 0.6735, 0.0005], ["Ga", 0.3332, 0.1653, 0.0021], ["Ga", 0.4984, 0.4981, 0.0022], ["Ga", 0.6801, 0.84, 0.9986], ["Ga", 0.5069, 0.0034, 0.999], ["Ga", 0.6676, 0.3346, 0.9991], ["Ga", 0.8355, 0.668, 0.0005], ["Ga", 0.8412, 0.1676, 0.9986], ["N", 0.1734, 0.6701, 0.0142], ["N", 0.3384, 0.0003, 0.0135], ["N", 0.169, 0.1689, 0.0142], ["N", 0.3343, 0.5026, 0.0149], ["N", 0.509, 0.839, 0.014], ["N", 0.5001, 0.3322, 0.0149], ["N", 0.6677, 0.6659, 0.0132], ["N", 0.8437, 0.006, 0.0143], ["N", 0.6741, 0.1696, 0.0123], ["N", 0.8336, 0.5005, 0.0142], ["N", 0.0032, 0.8341, 0.014], ["N", 0.0007, 0.3347, 0.0148], ["Ga", 0.1684, 0.6679, 0.0562], ["Ga", 0.3344, 0.9995, 0.0558], ["Ga", 0.1662, 0.1664, 0.0562], ["Ga", 0.3334, 0.5007, 0.0565], ["Ga", 0.5018, 0.8346, 0.0556], ["Ga", 0.5003, 0.3331, 0.0565], ["Ga", 0.6671, 0.6673, 0.0557], ["Ga", 0.8348, 0.0011, 0.0558], ["Ga", 0.668, 0.1669, 0.0551], ["Ga", 0.8324, 0.4999, 0.0561], ["Ga", 0.0004, 0.8338, 0.0558], ["Ga", 0.9992, 0.3325, 0.0565], ["N", 0.0, 0.5, 0.0699], ["N", 0.1667, 0.8333, 0.0699], ["N", 0.0, 0.0, 0.0699], ["N", 0.1667, 0.3333, 0.0699], ["N", 0.3333, 0.6667, 0.0699], ["N", 0.3333, 0.1667, 0.0699], ["N", 0.5, 0.5, 0.0699], ["N", 0.6667, 0.8333, 0.0699], ["N", 0.5, 0.0, 0.0699], ["N", 0.6667, 0.3333, 0.0699], ["N", 0.8333, 0.6667, 0.0699], ["N", 0.8333, 0.1667, 0.0699], ["Ga", 0.0, 0.5, 0.1121], ["Ga", 0.1667, 0.8333, 0.1121], ["Ga", 0.0, 0.0, 0.1121], ["Ga", 0.1667, 0.3333, 0.1121], ["Ga", 0.3333, 0.6667, 0.1121], ["Ga", 0.3333, 0.1667, 0.1121], ["Ga", 0.5, 0.5, 0.1121], ["Ga", 0.6667, 0.8333, 0.1121], ["Ga", 0.5, 0.0, 0.1121], ["Ga", 0.6667, 0.3333, 0.1121], ["Ga", 0.8333, 0.6667, 0.1121], ["Ga", 0.8333, 0.1667, 0.1121], ["N", 0.1667, 0.6667, 0.1259], ["N", 0.3333, 1.0, 0.1259], ["N", 0.1667, 0.1667, 0.1259], ["N", 0.3333, 0.5, 0.1259], ["N", 0.5, 0.8333, 0.1259], ["N", 0.5, 0.3333, 0.1259], ["N", 0.6667, 0.6667, 0.1259], ["N", 0.8333, 1.0, 0.1259], ["N", 0.6667, 0.1667, 0.1259], ["N", 0.8333, 0.5, 0.1259], ["N", 0.0, 0.8333, 0.1259], ["N", 1.0, 0.3333, 0.1259], ["Ga", 0.1667, 0.6667, 0.1681], ["Ga", 0.3333, 1.0, 0.1681], ["Ga", 0.1667, 0.1667, 0.1681], ["Ga", 0.3333, 0.5, 0.1681], ["Ga", 0.5, 0.8333, 0.1681], ["Ga", 0.5, 0.3333, 0.1681], ["Ga", 0.6667, 0.6667, 0.1681], ["Ga", 0.8333, 1.0, 0.1681], ["Ga", 0.6667, 0.1667, 0.1681], ["Ga", 0.8333, 0.5, 0.1681], ["Ga", 0.0, 0.8333, 0.1681], ["Ga", 1.0, 0.3333, 0.1681], ["N", 0.0, 0.5, 0.1819], ["N", 0.1667, 0.8333, 0.1819], ["N", 0.0, 0.0, 0.1819], ["N", 0.1667, 0.3333, 0.1819], ["N", 0.3333, 0.6667, 0.1819], ["N", 0.3333, 0.1667, 0.1819], ["N", 0.5, 0.5, 0.1819], ["N", 0.6667, 0.8333, 0.1819], ["N", 0.5, 0.0, 0.1819], ["N", 0.6667, 0.3333, 0.1819], ["N", 0.8333, 0.6667, 0.1819], ["N", 0.8333, 0.1667, 0.1819], ["Ga", 0.0, 0.5, 0.2242], ["Ga", 0.1667, 0.8333, 0.2242], ["Ga", 0.0, 0.0, 0.2242], ["Ga", 0.1667, 0.3333, 0.2242], ["Ga", 0.3333, 0.6667, 0.2242], ["Ga", 0.3333, 0.1667, 0.2242], ["Ga", 0.5, 0.5, 0.2242], ["Ga", 0.6667, 0.8333, 0.2242], ["Ga", 0.5, 0.0, 0.2242], ["Ga", 0.6667, 0.3333, 0.2242], ["Ga", 0.8333, 0.6667, 0.2242], ["Ga", 0.8333, 0.1667, 0.2242], ["N", 0.1667, 0.6667, 0.238], ["N", 0.3333, 1.0, 0.238], ["N", 0.1667, 0.1667, 0.238], ["N", 0.3333, 0.5, 0.238], ["N", 0.5, 0.8333, 0.238], ["N", 0.5, 0.3333, 0.238], ["N", 0.6667, 0.6667, 0.238], ["N", 0.8333, 1.0, 0.238], ["N", 0.6667, 0.1667, 0.238], ["N", 0.8333, 0.5, 0.238], ["N", 0.0, 0.8333, 0.238], ["N", 1.0, 0.3333, 0.238], ["H", 0.3333, 1.0, 0.26], ["H", 0.1667, 0.1667, 0.26], ["H", 0.3333, 0.5, 0.26], ["H", 0.5, 0.8333, 0.26], ["H", 0.6667, 0.6667, 0.26], ["H", 0.6667, 0.1667, 0.26], ["H", 0.8333, 0.5, 0.26], ["H", 0.0, 0.8333, 0.26], ["H", 1.0, 0.3333, 0.26], ["O", 0.5639, 0.9852, 0.7468], ["O", 0.5284, 0.2307, 0.8562], ["O", 0.9459, 0.8913, 0.6896], ["O", 0.6302, 0.3266, 0.961], ["Al", 0.4797, 0.3166, 0.9485], ["O", 0.8814, 0.6555, 0.6475], ["O", 0.1607, 0.3643, 0.9623], ["O", 0.4734, 0.435, 0.8536], ["N", 0.8012, 0.4719, 0.6952], ["O", 0.9626, 0.9029, 0.8536], ["O", 0.3272, 0.1592, 0.9613], ["Ta", 0.8154, 0.3886, 0.8875], ["Al", 0.6922, 0.9105, 0.8865], ["O", 0.4463, 0.5653, 0.9097], ["Al", 0.6945, 0.7346, 0.7382], ["N", 0.1564, 0.3324, 0.6466], ["Al", 0.6603, 0.944, 0.8181], ["Ta", 0.6697, 0.4871, 0.7177], ["O", 0.4885, 0.8844, 0.8036], ["Al", 0.5315, 0.0443, 0.9223], ["O", 0.8219, 0.8452, 0.7658], ["Al", 0.884, 0.4171, 0.723], ["O", 0.2938, 0.4958, 0.6943], ["O", 0.7089, 0.8656, 0.7131], ["Al", 0.0516, 0.4435, 0.7704], ["O", 0.5527, 0.5852, 0.7161], ["O", 0.0456, 0.2043, 0.8527], ["O", 0.5364, 0.3633, 0.8007], ["N", 0.6692, 0.7227, 0.8776], ["O", 0.1372, 0.7874, 0.6988], ["O", 0.4843, 0.5047, 0.6439], ["O", 0.4205, 0.5945, 0.8062], ["O", 0.3181, 0.1912, 0.6454], ["O", 0.953, 0.5232, 0.9141], ["N", 0.3823, 0.6831, 0.9598], ["N", 0.7083, 0.8701, 0.9593], ["O", 0.1677, 0.8546, 0.648], ["Al", 0.4616, 0.47, 0.7912], ["Ta", 0.0342, 0.0716, 0.8787], ["O", 0.977, 0.714, 0.7779], ["O", 0.0185, 0.2904, 0.7937], ["Ta", 0.1031, 0.7648, 0.7447], ["N", 0.6798, 0.861, 0.6464], ["O", 0.6303, 0.5969, 0.7707], ["Al", 0.5813, 0.9208, 0.7153], ["N", 0.2763, 0.8319, 0.7635], ["O", 0.454, 0.9644, 0.6421], ["O", 0.0273, 0.5579, 0.7415], ["O", 0.1529, 0.4032, 0.7427], ["Ta", 0.397, 0.2323, 0.8307], ["Ta", 0.7826, 0.7565, 0.8439], ["O", 0.113, 0.7731, 0.8306], ["O", 0.0199, 0.0097, 0.9594], ["O", 0.2093, 0.1454, 0.7008], ["O", 0.5202, 0.9893, 0.9589], ["Ta", 0.4436, 0.0132, 0.7718], ["Al", 0.8224, 0.2332, 0.7861], ["Al", 0.0474, 0.02, 0.718], ["Al", 0.5439, 0.8432, 0.9474], ["Al", 0.0031, 0.2552, 0.7249], ["Al", 0.3068, 0.8922, 0.6757], ["Al", 0.5882, 0.2943, 0.7727], ["O", 0.1048, 0.9346, 0.7406], ["O", 0.3843, 0.3916, 0.7573], ["O", 0.4688, 0.3341, 0.9108], ["Al", 0.0149, 0.7887, 0.672], ["N", 0.4383, 0.1571, 0.7507], ["N", 0.2257, 0.0961, 0.8528], ["O", 0.0073, 0.0241, 0.6446], ["O", 0.8569, 0.1533, 0.6449], ["Al", 0.9142, 0.0193, 0.7764], ["O", 0.2916, 0.3185, 0.8124], ["O", 0.0495, 0.051, 0.8022], ["N", 0.642, 0.329, 0.6449], ["O", 0.0396, 0.8369, 0.9122], ["O", 0.1725, 0.4739, 0.9164], ["Al", 0.1085, 0.2341, 0.8163], ["Al", 0.3698, 0.1649, 0.7158], ["Al", 0.8707, 0.0079, 0.9433], ["O", 0.4342, 0.8411, 0.6902], ["O", 0.1576, 0.5844, 0.7957], ["Al", 0.8053, 0.6905, 0.7829], ["O", 0.7901, 0.0585, 0.793], ["Ta", 0.3302, 0.5144, 0.9415], ["N", 0.364, 0.0355, 0.9123], ["O", 0.9858, 0.1023, 0.7427], ["O", 0.8821, 0.2841, 0.7481], ["O", 0.3971, 0.0715, 0.6871], ["Ta", 0.1527, 0.9608, 0.8225], ["O", 0.9668, 0.3539, 0.6982], ["O", 0.3225, 0.6622, 0.6421], ["O", 0.4483, 0.4495, 0.9627], ["O", 0.6878, 0.0375, 0.6861], ["O", 0.85, 0.6644, 0.9603], ["N", 0.1598, 0.8315, 0.9589], ["Ta", 0.3587, 0.5105, 0.7337], ["O", 0.7154, 0.4015, 0.7479], ["Ta", 0.5619, 0.5207, 0.8862], ["O", 0.1629, 0.1274, 0.9096], ["Ta", 0.0052, 0.3741, 0.937], ["O", 0.7049, 0.81, 0.8157], ["Al", 0.557, 0.9168, 0.6611], ["O", 0.9971, 0.1526, 0.6899], ["N", 0.4127, 0.6815, 0.7512], ["Al", 0.1547, 0.1664, 0.664], ["Ta", 0.9979, 0.6918, 0.9383], ["O", 0.8898, 0.1846, 0.958], ["N", 0.9093, 0.4642, 0.8524], ["O", 0.6387, 0.182, 0.7889], ["O", 0.8995, 0.2843, 0.9041], ["Al", 0.9805, 0.3103, 0.6624], ["Al", 0.481, 0.2339, 0.6649], ["O", 0.5644, 0.9077, 0.911], ["Ta", 0.9648, 0.5804, 0.8196], ["N", 0.8715, 0.0067, 0.9028], ["Al", 0.8117, 0.4672, 0.6571], ["O", 0.8096, 0.673, 0.7274], ["O", 0.7213, 0.4955, 0.8904], ["Ta", 0.8248, 0.9761, 0.6733], ["O", 0.894, 0.4251, 0.7925], ["N", 0.3357, 0.0595, 0.8064], ["O", 0.9543, 0.4432, 0.6441], ["O", 0.6828, 0.9802, 0.854], ["N", 0.8116, 0.6269, 0.8215], ["O", 0.6356, 0.2072, 0.9038], ["Al", 0.4744, 0.1963, 0.8916], ["O", 0.4935, 0.3272, 0.6982], ["Ta", 0.3554, 0.7009, 0.7887], ["Ta", 0.3274, 0.5081, 0.6562], ["Ta", 0.2023, 0.0032, 0.9332], ["O", 0.0035, 0.5108, 0.9632]]}, "definitions": "The barrier for holes is the channel's valence edge less the insulator's, and that for electrons is the insulator's conduction edge less the channel's. By our own rule, the glass's valence edge passes over one filled level for every 20 anions, which in oxides usually puts it 0.2 to 0.7 eV under the highest, and with nitrogen can put it further. Its conduction edge passes over up to as many empty levels that are spread over fewer than ten atoms.", "run_times": ["r²SCAN and HSE06 on the channel's crystal (4 atoms): 11 s on 16 vCPUs (Intel Xeon).", "melt, quench and vibrations of the glass with PET-MAD, 6 runs (109 atoms): 1,528 to 2,719 s each on 4 vCPUs (AMD EPYC).", "r²SCAN relaxation of the glass in the DFT code, 6 runs (109 atoms): 95 to 395 s each on 16 vCPUs (AMD EPYC).", "levels of the glass in the DFT code, once with HSE06 and twice with dielectric-dependent PBE0, 6 runs (109 atoms): 181 to 647 s each on 16 vCPUs (AMD EPYC, Intel Xeon).", "melt and quench of the insulator on the channel with PET-MAD, 10 runs (299 atoms): 1,351 to 4,237 s each on 16 vCPUs (AMD EPYC).", "r²SCAN relaxation of the stack in the DFT code, 10 runs (389 atoms): 424 to 868 s each on 16 vCPUs (AMD EPYC, Intel Xeon)."]}